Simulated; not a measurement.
{"formula": "MgTiF6", "space_group": "R-3", "property": "refractive index and optical absorption", "method": {"name": "r²SCAN by independent particles, moved to HSE06's gap, without excitons, local fields, phonons or spin–orbit coupling", "program": "dft", "known_error": "In our tests on 54 crystals with direct gaps over 1.2 eV, it missed the refractive index measured below the gap by 3% on average, while Abbe numbers were about a quarter too high, and absorption near the edge was often only half the measured."}, "notes": ["The onsets share the error of HSE06's gap. We have no test on such crystals, and in our tests on other compounds of early transition metals HSE06 was usually wider than the measured gap, mostly an edge of absorption, by 0.4 to 1.0 eV.", "The remaining notes are on the crystal's structure and ground state.", "The gap of a halide in r²SCAN is typically 25 to 35% too narrow, by our tests."], "structure": {"cell": {"a": 5.241, "c": 13.344}, "sites": [["Mg", "3a", 0, 0, 0], ["Ti", "3b", 0, 0, 0.5], ["F", "18f", 0.0101, 0.425, 0.2475]], "relaxed_in": "r²SCAN", "starting_structure": "a calculated one from the Materials Project"}, "values": {"refractive_index_at_long_wavelengths": 1.5, "electronic_permittivity": 2.25, "refractive_index_at_589_nm": 1.51, "refractive_index_at_589_nm_by_polarisation": {"across c": 1.51, "along c": 1.52}, "birefringence_at_long_wavelengths": 0.001, "birefringence_at_589_nm": 0.001, "abbe_number": 49, "onset_of_direct_absorption_at_1_per_μm_eV": 7.06, "onset_above_band_gap_eV": 0.03, "onset_of_direct_absorption_at_10_per_μm_eV": 7.24, "direct_absorption_at_589_nm_per_μm": 0, "efficiency_of_an_ideal_solar_cell_0.5_μm_thick_by_direct_absorption_percent": 0.0}, "ground_state": {"method": "r²SCAN", "program": "dft", "energy_above_hull_meV_per_atom": 0, "magnetic_order": "none"}, "notes_on_the_results": {"notes": ["Every transition is moved up by 1.68 eV, which makes the least direct gap 7.04 eV, as in HSE06. That is also its band gap.", "The transition across r²SCAN's least direct gap, at Γ, is forbidden or nearly so: its Kane energy 2|p|²/m is under 0.01 eV. The first transition at that point whose mean Kane energy is 1 eV or more lies 0.41 eV higher.", "Up to 14 eV, the mean ε₂, smoothed, has peaks of 6.1 at 7.6 eV, 0.49 at 9.0 eV, 2.6 at 10.3 eV and 4.0 at 11.5 eV."]}, "run_times": {"this_property": ["HSE06 single point (8 atoms, 4×4×4 k-mesh): 6 s on 16 vCPUs (AMD EPYC).", "r²SCAN single point with independent-particle optics, 2 runs (8 atoms, 162 k-points): 6 s (1 k-point for the optics, 21 empty bands) and 2.6 min (29 empty bands) on 4 vCPUs (AMD EPYC).", "Together these used 12 vCPU-minutes."]}}